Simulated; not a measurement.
{"formula": "SrCuGaSi2", "space_group": "I-4m2", "property": "plasma frequency and Fermi velocity", "method": {"name": "r²SCAN", "program": "The DFT code and BoltzTraP2 26.3.1", "known_error": "In our tests on 28 metals, its plasma frequencies missed the measured ones by 13% in the median and were mostly too high, most of all in the magnets Fe and FeSn, at 1.7 and 2.6 times the measured."}, "notes": ["BoltzTraP2 interpolated the bands from 9866 irreducible k-points. The sums over the Fermi surface are at 300 K, without spin–orbit coupling. The plasma frequency is Drude's, unscreened. All electrons are taken to have one mean free path λ, which isn't calculated. Correlations that make electrons heavier are left out."], "structure": {"cell": {"a": 4.289, "c": 10.02}, "sites": [["Sr", "2a", 0, 0, 0], ["Cu", "2c", 0, 0.5, 0.25], ["Ga", "2d", 0, 0.5, 0.75], ["Si", "4e", 0, 0, 0.3807]], "relaxed_in": "r²SCAN", "starting_structure": "a calculated one from the Alexandria database"}, "values": {"plasma_frequency_eV": 3.78, "rms_fermi_velocity_1e5_m_per_s": 7.43, "resistivity_times_mean_free_path_1e-16_ohm_m2": 27.0, "lowest_plasma_frequency_eV": 3.17, "highest_plasma_frequency_eV": 4.06, "resistivity_times_mean_free_path_along_best_axis_1e-16_ohm_m2": 24.1, "resistivity_times_mean_free_path_along_worst_axis_1e-16_ohm_m2": 35.9}, "ground_state": {"method": "r²SCAN", "program": "dft", "energy_above_hull_meV_per_atom": 50, "magnetic_order": "none"}, "notes_on_the_results": {"notes": ["The plasma frequency is 4.06 eV in the ab plane and 3.17 along c, with a root mean square of 3.78. On their own k-mesh, these sums have 0.18 states per eV and atom at the Fermi level.", "The resistivity times λ is 24.1 × 10⁻¹⁶ Ω m² in the ab plane and 35.9 along c, with a harmonic mean of 27.0."]}, "run_times": {"this_property": ["r²SCAN single point with band energies, 7 runs (5 atoms, 512 k-points): from 12 s (bands at 89 k-points) to 27 s (bands at 320 k-points) on 4 vCPUs (AMD EPYC), summing to 2.5 min.", "r²SCAN single point with band energies, 8 runs (5 atoms, 512 k-points): from 11 s (bands at 525 k-points) to 26 s (bands at 2,466 k-points) on 16 vCPUs (AMD EPYC), summing to 2.6 min.", "BoltzTraP2, band interpolation and Boltzmann transport, 4 runs (5 atoms, 4 bands): from 8 s (525 irreducible k-points) to 15 s (1,224 irreducible k-points) on 4 vCPUs, summing to 42 s.", "BoltzTraP2, band interpolation and Boltzmann transport, 2 runs (5 atoms, 4 bands): 59 s (3,562 irreducible k-points) and 7.3 min (9,866 irreducible k-points) on 32 vCPUs (AMD EPYC).", "Together these used 5.3 vCPU-hours."]}}